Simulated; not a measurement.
{"formula": "Co2Ge", "space_group": "P4/nmm", "property": "Bader charges", "method": {"name": "r²SCAN, with Bader's analysis of the density", "program": "our DFT code", "known_error": "In our tests on over 100 crystals, our DFT code's and VASP's mean charges of an element differed by 0.01 e in the median, and by about 0.3 e at most, in perchlorates, where our DFT code's match a calculation with all the electrons."}, "notes": ["Sites are numbered by element in the order of the structure's list, and are given only where an element's atoms differ by 0.05 e or more.", "A Bader charge is not an oxidation state: in a salt it's usually smaller, and in an alloy it also counts how the atoms share the space.", "Our own script averages the atoms' charges, and gives any maximum of the density on a bond between two like atoms of a non-metal or metalloid to those atoms.", "Electrons between the atoms, as in an electride, count as an atom's unless the density has a maximum there.", "The remaining notes are on the crystal's structure and ground state.", "r²SCAN puts the magnetic metals Cr, Fe and Co too low in energy beside many of their compounds, so one that has been made can seem unstable, most of all where that element is among its competing phases.", "r²SCAN can give a metal moments that are too large, or that the real one lacks, and can choose the wrong order."], "caution": "The crystal's structure or ground state is in some doubt; see the notes after the results.", "structure": {"origin_choice": 2, "cell": {"a": 3.532, "c": 5.891}, "sites": [["Co", "2a", 0.75, 0.25, 0], ["Co", "2c", 0.25, 0.25, 0.3208], ["Ge", "2c", 0.25, 0.25, 0.7197]], "relaxed_in": "r²SCAN", "starting_structure": "a calculated one from the Alexandria database"}, "values": {"mean_charges_e": {"Co": 0.07, "Ge": -0.14}, "charges_of_unlike_sites_e": {"Co1": 0.0, "Co2": 0.14}, "mean_basin_volumes_Å3": {"Co": 11.1, "Ge": 14.5}}, "ground_state": {"method": "r²SCAN", "program": "our DFT code", "energy_above_hull_meV_per_atom": 145, "magnetic_order": "ferromagnetic"}, "notes_on_the_results": {"notes": ["The remaining notes are on the crystal's structure and ground state.", "Another structure of this formula, one from the Materials Project in space group Pnma, lies 63 meV per atom below the crystal."]}, "run_times": {"this_property": ["Our DFT code, r²SCAN single point with Bader charges (6 atoms, 1,200 k-points, spin-polarised): 70 s on 4 vCPUs (AMD EPYC)."]}}